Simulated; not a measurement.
{"formula": "Sr2Al2O5", "space_group": "Ima2", "property": "effective masses", "method": {"name": "r²SCAN without spin–orbit coupling or phonons, as the bare bands' conductivity masses, averaged over each edge's carriers at 300 K", "program": "The DFT code and BoltzTraP2 26.3.1", "known_error": "In our tests against HSE06 with spin–orbit coupling, r²SCAN's mean masses were 8% off for the electrons of 12 semiconductors and 13% off for the holes of nine, which were mostly too light."}, "notes": ["A carrier's mass is the harmonic mean over directions.", "The distance to the next band is the least at one k-point, among the states within 0.1 eV of the edge.", "Values are capped at 50 mₑ. A heavier mass is only rough, and the interpolation's noise can make it far too light.", "The remaining notes are on the crystal's structure and ground state.", "The gap in r²SCAN is typically 20 to 30% too narrow, by our tests."], "structure": {"cell": {"a": 14.867, "b": 5.547, "c": 5.423}, "sites": [["Sr", "8c", 0.1116, 0.0122, 0], ["Al", "4a", 0, 0, 0.4963], ["Al", "4b", 0.25, 0.572, 0.0237], ["O", "4b", 0.25, 0.6739, 0.33], ["O", "8c", 0.0072, 0.7478, 0.2474], ["O", "8c", 0.1414, 0.0489, 0.4858]], "relaxed_in": "r²SCAN", "starting_structure": "a calculated one from the Alexandria database"}, "values": {"electron_mass_mₑ": 0.51, "electron_masses_by_direction_mₑ": {"along a": 0.49, "along b": 0.51, "along c": 0.54}, "electron_density_of_states_mass_mₑ": 0.5, "effective_density_of_conduction_states_at_300_K_per_cm3": 8.8e+18, "conduction_bottom_at": "Γ", "distance_to_the_next_conduction_band_eV": 2.3, "hole_mass_mₑ": 1.5, "hole_masses_by_direction_mₑ": {"along c": 0.81, "along b": 1.4, "along a": "over 50"}, "hole_density_of_states_mass_mₑ": 3.3, "effective_density_of_valence_states_at_300_K_per_cm3": 1.5e+20, "valence_top_at": "Γ", "distance_to_the_next_valence_band_eV": 0.35}, "ground_state": {"method": "r²SCAN", "program": "dft", "energy_above_hull_meV_per_atom": 52, "magnetic_order": "none"}, "notes_on_the_results": {"notes": ["Holes, whose edge lies at Γ: 0.81 mₑ along c, 1.37 along b and 36000 along a, with a harmonic mean of 1.53. Their density-of-states mass, with all bands and valleys, is 3.25 mₑ. At the edge's own wavevector, the next band lies 0.46 eV lower. Among the states within 0.1 eV of the edge, that vertical distance falls to about 0.35 eV."]}, "run_times": {"this_property": ["r²SCAN single point with band energies, 3 runs (18 atoms, 36 k-points): from 6 s (bands at 1 k-point) to 14 s (bands at 48 k-points) on 4 vCPUs (AMD EPYC), summing to 27 s.", "r²SCAN single point with band energies, 4 runs (18 atoms, 36 k-points): from 13 s (bands at 152 k-points) to 19 s (bands at 320 k-points) on 16 vCPUs (AMD EPYC), summing to 62 s.", "BoltzTraP2, band interpolation and Boltzmann transport (18 atoms, 3 bands, 430 irreducible k-points): 15 s on 4 vCPUs (AMD EPYC).", "Together these used 19 vCPU-minutes."]}}